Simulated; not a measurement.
{"formula": "CuMg2InS4", "space_group": "I-42m", "property": "surface energy and band edges", "of": {"face": "(1 0 1)", "termination": "half a plane of Cu, with S at 0.58 Å beneath it as cut"}, "method": {"name": "r²SCAN on a slab, with HSE06 for the band edges that are marked so", "program": "dft", "known_error": "In our tests on ten faces, ionisation energies were on average 0.4 eV off in HSE06 and 0.8 in r²SCAN, and up to 1.1 and 1.7 too low (MgO), and seven faces' affinities 0.3 and 0.4 eV off on average, and up to 0.9 and 1.2; the surface energy is untested."}, "notes": ["Those differ slightly, which adds to the error of any difference between the runs, and can by itself fail a check.", "The cut leaves half of one plane on each side, and a face that ends in a whole plane can have very different values.", "The cut breaks 5.7 Cu–S (2.33 Å) and 5.7 Mg–S (2.44 Å) bonds per nm², for the two new faces together.", "The slab is bare and stoichiometric. A learned potential (PET-OMat) chose its cut and starting positions, from which r²SCAN relaxed it, with its middle held. A reconstruction may have been missed.", "The remaining notes are on the crystal's structure and ground state.", "r²SCAN puts Cu's and Ag's filled d levels too high, so such a compound's gap is typically 0.6 to 1.1 eV too narrow, and can close."], "caution": "Some of these results are doubtful; see the notes after them.", "values": {"surface_energy_J_per_m2": 0.67, "ionisation_energy_eV": 5.55, "electron_affinity_eV": 4.02, "ionisation_energy_hse06_eV": 6.26, "electron_affinity_hse06_eV": 3.86, "gap_at_face_eV": 1.53, "tensile_surface_stress_averaged_over_directions_N_per_m": -0.2, "outer_atoms_move_out_from_slab_middle_A": {"Cu": -0.97}}, "structure": {"cell": {"a": 5.609, "c": 11.159}, "sites": [["Cu", "2a", 0, 0, 0], ["Mg", "4d", 0, 0.5, 0.25], ["In", "2b", 0, 0, 0.5], ["S", "8i", 0.2385, 0.2385, 0.1223]], "relaxed_in": "r²SCAN", "starting_structure": "a calculated one, made by putting other elements into a structure from the Materials Project or the Crystallography Open Database and relaxing it with the learned potential PET-OMat", "slab": {"atoms": 64, "thickness_A": 20.0, "surface_cell": {"a": 5.61, "b": 12.49, "gamma": 90.0}}}, "ground_state": {"method": "r²SCAN", "program": "dft", "energy_above_hull_meV_per_atom": 28, "magnetic_order": "none"}, "notes_on_the_results": {"notes": ["Relaxing moves Cu atoms by up to 1.1 Å, so the values are of a face that has rearranged, and may no longer end as it was cut."]}, "run_times": {"this_property": ["The learned potential PET-OMat, first guess at the structure, which DFT may not use (8 atoms): 10 s on 4 vCPUs (AMD EPYC).", "The learned potential PET-OMat, screening and relaxations of candidate slabs, 3 runs (at most 128 atoms): from 59 s (1 face) to 8.1 min (13 faces) on 16 vCPUs (AMD EPYC), summing to 11 min.", "r²SCAN single point, 9 runs: from 19 s (40 atoms, 9 k-points, cell with vacuum) to 2.5 min (64 atoms, 49 k-points, cell with vacuum) on 16 vCPUs (AMD EPYC), summing to 7.5 min.", "r²SCAN single point, 9 runs: from 9 s (8 atoms, 63 k-points) to 77 s (8 atoms, 1,200 k-points) on 4 vCPUs (AMD EPYC), summing to 4.7 min.", "r²SCAN relaxation in a fixed cell, 5 runs (cell with vacuum): from 19 s (24 atoms, 9 k-points, 5 steps) to 51 s (64 atoms, 6 k-points, 5 steps) on 16 vCPUs (AMD EPYC), summing to 2.7 min.", "r²SCAN single point with band energies, 2 runs (cell with vacuum): 42 s (40 atoms, 9 k-points, bands at 13 k-points) and 2.2 min (64 atoms, 8 k-points, bands at 18 k-points) on 16 vCPUs (AMD EPYC).", "r²SCAN single point with band energies (8 atoms, 75 k-points, bands at 1 k-point): 7 s on 4 vCPUs (AMD EPYC).", "HSE06 single point (8 atoms, 75 k-points): 13 s on 16 vCPUs (Intel Xeon Platinum 8175M).", "HSE06 single point, 3 runs (cell with vacuum): from 3.5 min (24 atoms, 4 k-points) to 17 min (48 atoms, 4 k-points) on 16 vCPUs (AMD EPYC), summing to 31 min.", "r²SCAN relaxation in a fixed cell, 2 runs (9 k-points, cell with vacuum): 3.2 min (48 atoms, 5 steps) and 9.9 min (64 atoms, 8 steps) on 16 vCPUs (AMD EPYC).", "r²SCAN single point, 2 runs (9 k-points, cell with vacuum): 44 s (48 atoms) and 2.4 min (64 atoms) on 16 vCPUs (AMD EPYC).", "r²SCAN single point (48 atoms, 4 k-points, cell with vacuum): 97 s on 4 vCPUs (AMD EPYC).", "r²SCAN single point with band energies (64 atoms, 9 k-points, bands at 16 k-points, cell with vacuum): 5.2 min on 16 vCPUs (AMD EPYC).", "Together these used 21 vCPU-hours.", "These runs were for 5 cuts of its faces together."]}}